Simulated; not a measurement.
{"material": "amorphous As₃₁Se₆₉", "family": "infrared chalcogenide glasses", "design": {"base": "Se", "second": "As", "second_percent": 31, "third": null, "third_percent": 0, "fourth": null, "fourth_percent": 0}, "nominal_atomic_percent": {"As": 31.0, "Se": 69.0}, "method": "One cell of this glass, which learned potentials quenched from the melt and DFT then relaxed. One cell's values scatter about the glass's. The melts were cooled under a load, which was chosen to bring six trial glasses near their measured densities. So fast a quench leaves more disorder than a real glass has, and the composition may really crystallise or unmix. VASP then calculated the cells in r²SCAN+rVV10 at one k-point, without spin. A cell counts as relaxed if no force is over 0.15 eV/Å. A learned potential proposes how the ions follow a strain or a field, and directions in which it slides are pinned. That can leave one cell's modulus a fifth too high. The moduli are Voigt's averages, an upper bound. Neighbours are counted within 0.4 Å of the sum of their covalent radii but not across four-membered rings, and their means are over the atoms. The mean bond length averages each kind of bond's median. The formation energy is from the elements' crystals and molecules, whose runs had their own cutoff and k-meshes, with no correction. The electrons' responses are plain r²SCAN's. The spectrum is of independent electrons on a finer mesh, with the empty bands raised by HSE06's shift. Tauc's line is fitted where α is 100,000 to 400,000 per cm. The index is at 1550 nm, from that spectrum alone. The index leaves out the defects' absorption, below the Tauc gap or under 0.25 eV in r²SCAN. A nearly gapless cell's index can be a fifth from the others'.", "check_against_measurements": {"summary": "Against measurements on chalcogenide films and glasses, this method's mean error, and its root-mean-square error in a change, were: density 3% low and 4% (32 cases, and 1 with no value); Young's modulus 14% low and 20% (32 cases); index 7% high and 11% (18 cases); dielectric constant κ 4% high and 24% (8 cases, and 2 with no value); Tauc gap 22% low and 29% (27 cases). Over amorphous materials of all sorts, they were 1% high and 2% for 50 bond lengths, and 1% high and 13% for 53 coordination numbers. Between like materials the Tauc gap did no better than predicting no change. There were too few cases to judge dielectric constant κ. No formation energy or thermal conductivity was compared.", "properties": {"density": {"bar": "met", "least_change_taken_as_resolved": "10%"}, "Young's modulus": {"bar": "missed, with an error in a change of 20%, against a bar of 13% and 44% for predicting no change", "least_change_taken_as_resolved": "22%"}, "refractive index": {"bar": "missed, with an error in a change of 11%, against a bar of 3.5% and 22% for predicting no change", "least_change_taken_as_resolved": "13%"}, "mean bond length": {"bar": "missed, with an error in a change of 2.7% among films, against a bar of 2% and 22% for predicting no change", "least_change_taken_as_resolved": "4%"}, "mean coordination number": {"bar": "missed, with an error in a change of 13% (15% among films), against a bar of 10% and 69% for predicting no change", "least_change_taken_as_resolved": "17%"}}, "failed": {"Tauc gap, between like materials": "an error in a change of 29%, against a bar of 9% and 24% for predicting no change"}}, "atoms_in_the_cell": {"As": 32, "Se": 71}, "density_g_per_cm3": 4.375, "youngs_modulus_gpa": 13.494, "mean_coordination": 2.311, "mean_bond_length_angstrom": 2.412, "formation_energy_ev_per_atom": -0.015, "bulk_modulus_gpa": 10.336, "shear_modulus_gpa": 5.261, "failures": [], "structure_from_the_learned_potential": {"cubic_cell_side_angstrom": 14.433, "positions_angstrom": {"As": [[5.79, 4.641, 9.315], [13.209, 8.9, 8.048], [10.047, 14.169, 13.339], [12.896, 1.138, 5.116], [4.445, 9.075, 4.233], [3.318, 1.934, 6.994], [14.214, 8.993, 1.845], [11.608, 3.568, 3.309], [0.185, 6.006, 13.299], [6.404, 13.043, 8.513], [0.146, 6.054, 6.188], [11.568, 14.399, 10.133], [13.429, 13.241, 14.034], [2.009, 2.91, 14.212], [6.904, 13.749, 11.687], [8.905, 10.384, 4.578], [2.934, 5.105, 10.981], [11.515, 7.345, 3.468], [4.541, 10.616, 7.573], [9.96, 14.217, 6.313], [0.759, 11.187, 10.138], [11.437, 7.484, 14.384], [2.063, 6.1, 2.769], [8.02, 3.73, 3.487], [6.543, 0.721, 2.766], [8.809, 2.566, 11.065], [4.511, 3.986, 1.436], [2.03, 12.208, 0.731], [0.903, 13.78, 7.406], [5.252, 12.863, 0.598], [8.334, 3.179, 14.324], [12.566, 10.804, 4.575]], "Se": [[8.806, 9.376, 10.368], [5.732, 0.848, 0.5], [12.233, 12.847, 8.38], [6.698, 4.675, 7.083], [3.633, 0.538, 5.063], [11.203, 13.99, 4.298], [7.917, 5.007, 1.414], [2.104, 8.489, 1.972], [10.738, 10.616, 3.034], [8.924, 12.473, 0.203], [2.667, 9.657, 10.182], [9.589, 7.422, 11.268], [2.308, 2.783, 10.988], [14.189, 11.212, 2.833], [4.106, 11.214, 5.311], [3.617, 12.675, 2.443], [1.137, 11.341, 7.745], [10.67, 3.741, 14.168], [13.945, 0.321, 10.244], [5.987, 7.507, 11.896], [14.174, 9.622, 13.928], [4.499, 2.145, 11.552], [5.867, 9.743, 2.351], [0.674, 5.913, 10.897], [2.63, 8.693, 12.344], [2.519, 2.899, 2.219], [6.532, 8.637, 9.945], [8.28, 2.973, 7.445], [3.522, 12.897, 13.368], [1.573, 13.782, 5.038], [2.345, 6.081, 5.173], [6.953, 10.841, 7.667], [13.088, 8.429, 4.905], [0.708, 14.226, 1.041], [4.765, 9.109, 13.143], [14.187, 3.711, 13.955], [7.875, 8.784, 3.018], [9.971, 6.356, 5.142], [9.976, 7.703, 7.062], [6.148, 8.094, 5.621], [5.74, 2.176, 9.556], [0.83, 7.64, 7.877], [4.507, 8.213, 7.321], [3.193, 4.991, 14.006], [7.448, 11.743, 12.943], [2.929, 0.069, 8.464], [11.719, 7.014, 8.464], [11.612, 3.126, 5.68], [10.262, 12.061, 7.355], [9.165, 7.575, 13.601], [7.686, 13.825, 5.62], [0.196, 0.294, 12.549], [12.398, 6.415, 12.464], [13.377, 9.598, 10.359], [13.455, 2.05, 2.949], [7.62, 12.309, 3.814], [7.708, 4.316, 12.269], [13.021, 5.495, 3.039], [0.416, 4.186, 7.776], [1.049, 2.504, 6.3], [11.687, 0.158, 0.59], [3.572, 5.123, 8.583], [11.838, 9.813, 13.906], [11.078, 2.728, 12.057], [5.774, 2.78, 3.839], [11.257, 12.704, 11.825], [8.813, 1.615, 2.673], [8.401, 13.43, 9.79], [9.741, 3.699, 9.128], [5.186, 12.501, 10.588], [4.465, 6.053, 2.7]]}}, "structure_relaxed_by_dft": {"cubic_cell_side_angstrom": 14.484, "positions_angstrom": {"As": [[5.733, 4.605, 9.46], [13.319, 9.052, 8.286], [9.985, 14.146, 13.301], [12.989, 1.094, 4.991], [4.941, 8.854, 3.957], [3.222, 2.125, 6.931], [14.443, 8.941, 2.107], [11.496, 3.636, 3.444], [0.219, 6.063, 13.498], [6.208, 13.027, 8.349], [0.114, 6.196, 6.306], [11.463, 14.227, 10.087], [13.437, 13.262, 13.937], [1.963, 2.869, 14.359], [6.762, 14.17, 11.487], [9.195, 10.525, 4.172], [2.892, 5.284, 11.129], [11.228, 7.363, 3.902], [4.744, 9.986, 7.411], [9.963, 14.261, 6.251], [1.056, 11.35, 10.167], [11.47, 7.678, 0.125], [2.088, 6.064, 2.902], [8.048, 3.718, 3.37], [6.498, 0.707, 2.653], [8.855, 2.596, 11.091], [4.521, 3.902, 1.536], [1.935, 12.261, 0.845], [0.865, 13.877, 7.322], [5.195, 12.957, 0.544], [8.256, 3.203, 14.26], [12.692, 10.918, 4.636]], "Se": [[8.344, 9.223, 10.477], [5.604, 0.929, 0.428], [12.149, 12.644, 8.37], [6.693, 4.675, 7.234], [3.777, 0.527, 5.211], [11.214, 14.021, 4.255], [7.82, 5.019, 1.306], [2.258, 8.355, 1.92], [11.175, 10.734, 2.792], [8.709, 12.528, 0.055], [2.881, 9.743, 10.129], [9.847, 7.737, 11.389], [2.185, 2.98, 11.084], [0.269, 10.968, 3.392], [4.4, 10.878, 5.229], [3.629, 12.741, 2.451], [1.346, 11.515, 7.76], [10.639, 3.681, 14.175], [13.862, 0.11, 10.194], [5.905, 7.465, 12.6], [14.336, 9.626, 14.254], [4.345, 2.207, 11.593], [6.101, 9.824, 2.019], [0.608, 6.066, 11.062], [2.602, 8.831, 12.299], [2.527, 2.787, 2.3], [6.364, 7.89, 10.345], [8.13, 2.837, 7.499], [3.403, 12.819, 13.442], [1.712, 13.894, 5.01], [2.305, 6.337, 5.291], [6.969, 10.785, 7.9], [12.825, 8.534, 5.234], [0.509, 14.23, 1.071], [4.646, 9.344, 13.273], [14.208, 3.779, 14.15], [8.29, 9.12, 2.359], [10.098, 6.12, 5.723], [9.944, 7.616, 7.505], [6.92, 8.084, 5.072], [5.514, 2.133, 9.546], [0.85, 7.718, 8.039], [5.491, 7.726, 6.921], [3.24, 4.915, 14.159], [7.149, 12.126, 12.75], [2.698, 0.371, 8.497], [11.84, 7.183, 8.832], [11.7, 2.995, 5.774], [10.174, 12.067, 7.254], [9.254, 7.694, 13.722], [7.709, 13.741, 5.462], [14.418, 0.444, 12.464], [12.442, 6.465, 12.77], [13.677, 9.835, 10.549], [13.333, 2.212, 2.846], [8.067, 12.554, 3.483], [7.764, 4.424, 12.214], [12.81, 5.643, 3.207], [0.391, 4.214, 7.728], [1.008, 2.681, 6.076], [11.654, 0.015, 0.51], [3.589, 5.432, 8.752], [12.037, 9.949, 13.99], [11.128, 2.732, 12.076], [5.85, 2.712, 3.886], [11.157, 12.605, 11.84], [8.763, 1.616, 2.473], [8.165, 13.841, 9.502], [9.73, 3.576, 9.069], [5.07, 12.752, 10.52], [4.489, 5.936, 2.874]]}}, "run_times": ["melt and quench on a learned NEP in LAMMPS, and an anneal on PET-MAD-S 1.6, 6 runs (97 to 103 atoms): 758 to 1,404 s each on 4 vCPUs (AMD EPYC, Intel Xeon).", "r²SCAN+rVV10 relaxation in VASP, 6 runs (97 to 103 atoms): 374 to 1,556 s each on 16 vCPUs (AMD EPYC).", "r²SCAN response to a field in VASP, 3 runs (97 to 103 atoms): 1,723 to 3,752 s each on 16 vCPUs (AMD EPYC, Intel Xeon).", "r²SCAN+rVV10 force constants in VASP, 3 runs (97 to 103 atoms): 429 to 570 s each on 16 vCPUs (Intel Xeon).", "r²SCAN+rVV10 elastic constants in VASP, 6 runs (97 to 103 atoms): 664 to 1,472 s each on 16 vCPUs (AMD EPYC, Intel Xeon).", "HSE06 levels in VASP, 4 runs (97 to 103 atoms): 183 to 264 s each on 16 vCPUs (AMD EPYC, Intel Xeon).", "r²SCAN optical spectrum in VASP, 4 runs (97 to 103 atoms): 661 to 1,340 s each on 16 vCPUs (AMD EPYC).", "r²SCAN response to a field in VASP, with no result: 77 s on 16 vCPUs (Intel Xeon)."]}